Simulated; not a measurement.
{"formula": "Ba4Sb6O19", "space_group": "I23", "property": "point defect", "of": {"defect": "F on O's site", "site": ["O", "2a", 0, 0, 0]}, "method": {"name": "r²SCAN supercell at one k-point, searched from several starting structures in PBEsol, corrected for its size, and set against HSE06's band edges", "program": "VASP 6.6.1, with our DFT code for the band edges and the permittivity, and pydefect 0.10.1 for the correction", "known_error": "Twenty donors' levels were 0.15 eV from measured ones on average, but the seven deeper than 0.1 eV were 0.4 off and the worst 1.4; formation energies were 0.5 eV off for Schottky and Frenkel pairs, nearly all in halides, and a like calculation of neutral oxygen vacancies was 0.8 eV off."}, "notes": ["A DX centre isn't ruled out, since the search has missed that deep state of charge −1 in other such donors. Only the nearest neighbours are listed, so longer bonds may be left out. HSE06 often makes so wide a gap too narrow, by a few tenths of an eV or, in the widest, by over 2 eV, so levels may lie further from one edge or both than is given, and one just inside the true gap may be missed. The edges' error also passes into the formation energies of charged states, and of those with a shallow or localised carrier.", "The remaining notes are on the crystal's structure and ground state.", "The gap in r²SCAN is typically 20 to 30% too narrow, by our tests."], "structure": {"cell": {"a": 9.558}, "sites": [["Ba", "8c", 0.1518, 0.1518, 0.1518], ["Sb", "12e", 0.1596, 0.5, 0], ["O", "2a", 0, 0, 0], ["O", "12d", 0.363, 0, 0], ["O", "24f", 0.0179, 0.2907, 0.6575]], "relaxed_in": "r²SCAN", "starting_structure": "a calculated one from the Alexandria database"}, "values": {"host_band_gap_eV": 2.78, "stable_charges": [1, 0], "transition_levels": [{"charges": "+1/0", "above_valence_band_eV": 2.73, "below_conduction_band_eV": 0.05, "kind": "shallow donor"}], "formation_energy_with_fermi_level_at_valence_band_top_eV": {"+1": -2.79, "0": -0.07}, "formation_energy_with_fermi_level_in_mid_gap_eV": -1.41, "growth_for_these_energies": {"favours_the_defect": "most", "chemical_potentials_from_elements_at_0_K_eV": {"F": -4.26, "O": -2.22}, "in_equilibrium_with": ["solid BaSb₂O₆ from the Materials Project", "solid BaF₂ from the Materials Project", "solid Ba₂Sb₂O₅ from the Materials Project"]}}, "ground_state": {"method": "r²SCAN", "program": "our DFT code", "energy_above_hull_meV_per_atom": 0, "magnetic_order": "none"}, "notes_on_the_results": {"notes": ["Charges from +1 to −1 were calculated, in a supercell of 58 atoms whose images lie 9.6 Å apart. There, at one k-point, VASP relaxed nine defect structures with PBEsol, and then, with r²SCAN, the best at each charge that the defect held. A relaxation stops, often at its first step in the second functional, once it is predicted to gain under 4 meV more in the first or 8 meV in the second, and that gain is counted. One that runs out of steps may have up to 50 meV left. The size correction (after Kumagai and Oba) uses a static permittivity of 10.2. Of three sites it is on the one that is lowest at a charge of +1, by 2.28 and 2.46 eV in PBEsol. Its other charges were started only there, and on another site its levels may differ.", "Aligned by the mean electrostatic potential, HSE06's valence-band top lies 0.72 eV below r²SCAN's, and its conduction-band bottom 0.32 eV above r²SCAN's, whose gap is 1.74 eV with the supercell's settings. These values leave out spin–orbit coupling, which narrows the ground state's gap by 0.02 eV. Unless it is said below, a deep level stays put while those edges move, so its depth changes by that edge's shift.", "The level (+1/0) is shallow: no deeper state of its electron was found by a search that began in PBEsol, and a hydrogen-like model with a calculated band mass of 0.39 free-electron masses binds it by roughly 0.052 eV.", "At a charge of +1, it has 4 Ba at 2.70 Å, where O had 4 Ba at 2.51 Å.", "F₂ and O₂ are taken as no richer than at 1000 K and 1 bar, and all else is at 0 K. When neutral it costs about nothing, so it mixes freely with the host."]}, "run_times": {"this_property": ["Our DFT code, HSE06 single point (29 atoms, 3×3×3 k-mesh): 60 s on 16 vCPUs (Intel Xeon).", "Our DFT code, r²SCAN single point with band energies (29 atoms, 4×4×4 k-mesh, bands at 4 k-points): 27 s on 4 vCPUs (Intel Xeon).", "Our DFT code, r²SCAN DFPT Γ-point phonons, permittivity and Born charges with their ground state (29 atoms, 32 k-points, 32-point k-mesh for the field's response in a reduced basis): 14 min on 16 vCPUs (Intel Xeon).", "pydefect, finite-size charge corrections, 12 runs: 2 to 4 s each on 4 vCPUs (AMD EPYC), summing to 35 s.", "Its runs, timed or not, include those on the perfect crystal, and any on an element, but not those behind its hull of competing phases."]}}